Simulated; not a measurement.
{"formula": "PbO2", "space_group": "P4_2/mnm", "property": "band gap", "method": {"name": "HSE06, without phonons or spin–orbit coupling, but for the values that name the coupling", "program": "dft", "known_error": "In our tests HSE06 closed several narrow gaps, of up to 0.3 eV, and an optical one of 0.75 eV. A zero can also be false where the real crystal has a lower symmetry."}, "notes": ["The calculation keeps the crystal's symmetry, so it could miss a gap that needs orbitals or charges to order, or atoms to pair."], "caution": "The crystal's structure or ground state is in some doubt; see the notes after the results.", "values": {"band_gap_eV": 0.0, "band_gap_with_spin_orbit_eV": 0.0}, "measured": ["Measured: optical gap 1.7 eV (β)."], "structure": {"cell": {"a": 4.985, "c": 3.405}, "sites": [["Pb", "2a", 0, 0, 0], ["O", "4f", 0.3073, 0.3073, 0]], "relaxed_in": "r²SCAN", "starting_structure": "a measured one from the Crystallography Open Database"}, "ground_state": {"method": "r²SCAN", "program": "dft", "energy_above_hull_meV_per_atom": 0, "band_gap_eV": 0.0, "band_gap_with_spin_orbit_eV": 0.0, "magnetic_order": "none"}, "notes_on_the_results": {"notes": ["The bands touch, cross or nearly do, so any gap is under 0.05 eV.", "The band edges aren't followed once the gap has closed, so how far the bands overlap or have crossed is unknown.", "When HSE06 is made self-consistent with spin–orbit coupling, any gap is still under 0.05 eV.", "The remaining notes are on the crystal's structure and ground state.", "The ground state's bands, in r²SCAN, touch or overlap only slightly, and that functional can close a real gap."]}, "run_times": {"this_property": ["HSE06 single point with band energies (6 atoms, 250 k-points, bands at 6 k-points): 44 s on 16 vCPUs (AMD EPYC).", "HSE06+SOC single point with band energies (6 atoms, 250 k-points, bands at 3 k-points): 2.3 min on 16 vCPUs (AMD EPYC).", "Together these used 49 vCPU-minutes."]}}